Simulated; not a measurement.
{"formula": "KNiVO4·H2O", "space_group": "Pmn2_1", "property": "a calculation that gave no result", "of": {"calculation": "Bader's analysis"}, "method": {"name": "Bader's analysis, for the crystal as relaxed in r²SCAN+U (U = 2.4 eV on Ni and 1 eV on V)", "program": "dft"}, "notes": ["The remaining notes are on the crystal's structure and ground state.", "In our tests on oxides of divalent Mn or Ni, the gap in r²SCAN with a U was mostly too narrow, by up to 1.8 eV.", "r²SCAN+U can choose the wrong magnetic order, or give one to a crystal that really has none."], "structure": {"cell": {"a": 5.758, "b": 8.349, "c": 4.76}, "sites": [["K", "2a", 0, 0.0575, 0], ["Ni", "2a", 0, 0.4893, 0.1456], ["V", "2a", 0, 0.713, 0.5653], ["O", "2a", 0, 0.3013, 0.4384], ["O", "2a", 0, 0.6919, 0.9178], ["O", "2a", 0, 0.9099, 0.4979], ["O", "4b", 0.2425, 0.6179, 0.4176], ["H", "4b", 0.1333, 0.319, 0.563]], "relaxed_in": "r²SCAN+U (U = 2.4 eV on Ni and 1 eV on V)", "starting_structure": "a calculated one from the Open Quantum Materials Database"}, "ground_state": {"method": "r²SCAN+U", "program": "dft", "energy_above_hull_meV_per_atom": 13, "magnetic_order": "antiferromagnetic"}, "notes_on_the_results": {"notes": ["The DFT code has no result, since this run didn't finish."]}, "run_times": {"this_calculation": ["r²SCAN+U single point with Bader charges, stopped by an error, 3 runs (20 atoms, 180 k-points, spin-polarised): 1.9 to 5.7 min each on 16 vCPUs (Intel Xeon), summing to 9.8 min."]}}